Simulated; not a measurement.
{"formula": "In7Ga2", "space_group": "P-31m", "property": "plasma frequency and Fermi velocity", "method": {"name": "r²SCAN", "program": "The DFT code and BoltzTraP2 26.3.1", "known_error": "In our tests on 28 metals, its plasma frequencies missed the measured ones by 13% in the median and were mostly too high, most of all in the magnets Fe and FeSn, at 1.7 and 2.6 times the measured."}, "notes": ["BoltzTraP2 interpolated the bands from 15240 irreducible k-points. The sums over the Fermi surface are at 300 K, without spin–orbit coupling. The plasma frequency is Drude's, unscreened. All electrons are taken to have one mean free path λ, which isn't calculated. Correlations that make electrons heavier are left out."], "values": {"plasma_frequency_eV": 8.55, "rms_fermi_velocity_1e5_m_per_s": 13.7, "resistivity_times_mean_free_path_1e-16_ohm_m2": 9.58, "lowest_plasma_frequency_eV": 8.51, "highest_plasma_frequency_eV": 8.63, "resistivity_times_mean_free_path_along_best_axis_1e-16_ohm_m2": 9.56, "resistivity_times_mean_free_path_along_worst_axis_1e-16_ohm_m2": 9.62}, "structure": {"cell": {"a": 7.965, "c": 4.239}, "sites": [["In", "1a", 0, 0, 0], ["In", "6k", 0.3424, 0, 0.2997], ["Ga", "2c", "1/3", "2/3", 0]], "relaxed_in": "r²SCAN", "starting_structure": "a calculated one from the Alexandria database"}, "ground_state": {"method": "r²SCAN", "program": "dft", "energy_above_hull_meV_per_atom": 74, "magnetic_order": "none"}, "notes_on_the_results": {"notes": ["The plasma frequency is 8.51 eV in the ab plane and 8.63 along c, with a root mean square of 8.55. On their own k-mesh, these sums have 0.39 states per eV and atom at the Fermi level.", "The resistivity times λ is 9.56 × 10⁻¹⁶ Ω m² in the ab plane and 9.62 along c, with a harmonic mean of 9.58."]}, "run_times": {"this_property": ["r²SCAN single point with band energies (9 atoms, 225 k-points, bands at 54 k-points): 13 s on 4 vCPUs (Intel Xeon).", "r²SCAN single point with band energies, 20 runs (9 atoms, 225 k-points): from 5 s (bands at 157 k-points) to 1.8 min (bands at 2,177 k-points) on 16 vCPUs, summing to 11 min.", "BoltzTraP2, band interpolation and Boltzmann transport, 5 runs (9 atoms): from 21 s (10 bands, 54 irreducible k-points) to 45 s (10 bands, 2,156 irreducible k-points) on 4 vCPUs (Intel Xeon), summing to 2.5 min.", "BoltzTraP2, band interpolation and Boltzmann transport, 2 runs (9 atoms, 10 bands): 2.9 min (6,078 irreducible k-points) and 18 min (15,240 irreducible k-points) on 32 vCPUs.", "Together these used 14 vCPU-hours."]}}